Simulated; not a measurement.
{"formula": "Sr2CuFeO3S", "space_group": "P4/nmm", "property": "electronic permittivity and Born charges", "method": {"name": "HSE06 perturbation theory, with the ions held, on the structure from r²SCAN, in its magnetic order and averaged over that order's domains", "program": "dft", "known_error": "In our tests of HSE06 on 15 magnetic insulators, beside four in which it gave no value or didn't finish, the electronic permittivity was typically 6% from the measured one, and no crystal's mean error was much over 10%, except in two compounds of Eu, whose values were 20 and 51% too high."}, "notes": ["The indices and the reflectance, at normal incidence, hold well below the gap and above the vibrations, and the polarisability is by Clausius and Mossotti's relation. A single permittivity is a mean over directions, and the single index and the reflectance follow from the mean electronic permittivity. The principal indices are listed lowest first, and the birefringence is their spread.", "Tensors have x along a and y in the plane of a and b, and a Born tensor is that of the atom at its site's listed position, with a row for each direction of the field. An element's sites are numbered in the structure's order.", "The structure's stability wasn't tested in HSE06.", "The remaining notes are on the crystal's structure and ground state.", "r²SCAN can choose the wrong magnetic order, or give one to a crystal that really has none."], "caution": "Some of these results are doubtful; see the notes after them.", "values": {"electronic_permittivity": 4.95, "refractive_index": 2.23, "principal_refractive_indices": [2.145, 2.264, 2.264], "birefringence": 0.119, "reflectance_below_the_gap": 0.144, "electronic_polarisability_Å3_per_formula_unit": 16.1, "electronic_permittivity_tensor": [[5.13, 0, 0], [0, 5.13, 0], [0, 0, 4.6]], "born_charges_e": [{"site": "Sr1", "mean": 2.59, "tensor": [[2.46, 0, 0], [0, 2.46, 0], [0, 0, 2.85]]}, {"site": "Sr2", "mean": 2.59, "tensor": [[2.37, 0, 0], [0, 2.37, 0], [0, 0, 3.04]]}, {"site": "Cu", "mean": 0.78, "tensor": [[0.96, 0, 0], [0, 0.96, 0], [0, 0, 0.41]]}, {"site": "Fe", "mean": 3.67, "tensor": [[4.03, 0, 0], [0, 4.03, 0], [0, 0, 2.96]]}, {"site": "O1", "mean": -2.39, "tensor": [[-1.83, 0, 0], [0, -1.83, 0], [0, 0, -3.49]]}, {"site": "O2", "mean": -2.62, "tensor": [[-2.1, 0, 0], [0, -3.71, 0], [0, 0, -2.04]]}, {"site": "S", "mean": -2.02, "tensor": [[-2.18, 0, 0], [0, -2.18, 0], [0, 0, -1.68]]}]}, "structure": {"origin_choice": 2, "cell": {"a": 3.883, "c": 15.69}, "sites": [["Sr", "2c", 0.25, 0.25, 0.1842], ["Sr", "2c", 0.25, 0.25, 0.4118], ["Cu", "2a", 0.75, 0.25, 0], ["Fe", "2c", 0.25, 0.25, 0.6897], ["O", "2c", 0.25, 0.25, 0.5687], ["O", "4f", 0.75, 0.25, 0.2884], ["S", "2c", 0.25, 0.25, 0.9102]], "relaxed_in": "r²SCAN", "starting_structure": "a calculated one from the Materials Project"}, "ground_state": {"method": "r²SCAN", "program": "dft", "energy_above_hull_meV_per_atom": 0, "magnetic_order": "antiferromagnetic"}, "notes_on_the_results": {"notes": ["Those differ slightly, which adds to the error of any difference between the runs, and can by itself fail a check.", "The field's first k-mesh was too coarse, so HSE06's response is from a finer one.", "Where the gap without exact exchange is narrow or closed, as it is here, HSE06's electronic permittivity can be far off.", "The remaining notes are on the crystal's structure and ground state.", "Without a U, the gap in r²SCAN of a compound with moments on an open d shell can be several times too narrow."]}, "run_times": {"this_property": ["HSE06 single point (32 atoms, 16 k-points, spin-polarised): 81 s on 16 vCPUs (AMD EPYC).", "HSE06 DFPT permittivity and Born charges with their ground state (32 atoms, 16 k-points, spin-polarised): 33 min on 32 vCPUs (AMD EPYC).", "PBEsol+U single point (32 atoms, 18 k-points, spin-polarised): 28 s on 4 vCPUs (AMD EPYC).", "PBEsol+U single point (32 atoms, 100 k-points, spin-polarised): 38 s on 16 vCPUs (AMD EPYC).", "PBEsol+U single point with band energies, 4 runs (32 atoms, 100 k-points, spin-polarised): from 23 s (bands at 10 k-points) to 43 s (bands at 66 k-points) on 16 vCPUs (AMD EPYC), summing to 2.1 min.", "HSE06 DFPT permittivity and Born charges with their ground state (32 atoms, 147 k-points, further k-points of its own for the field's response, spin-polarised): 2.7 h on 32 vCPUs (Intel Xeon).", "Together these used 104 vCPU-hours."]}}